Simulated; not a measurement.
{"material": "A free film of polar orthorhombic (Pca2₁) ZrO2 with (100) faces, 6 layers of cations thick, at its crystal's own lattice, with 1 × (HCl taken up) on each face of the cell", "series": ["A free film of polar orthorhombic (Pca2₁) ZrO2 with (100) faces, 6 layers of cations thick, at its crystal's own lattice, with both faces ended alike. What changes is the ending.", "A free film of a compound in the phase polar orthorhombic (Pca2₁) with (100) faces, 6 layers of cations thick, at its crystal's own lattice, with 1 × (HCl taken up) on each face of the cell. What changes is the compound.", "A free film of ZrO2 with faces that come from the fluorite cube's {100}, 6 layers of cations thick, at its crystal's own lattice, with 1 × (HCl taken up) on each face of the cell. What changes is the phase and its face.", "A free film of polar orthorhombic (Pca2₁) ZrO2 with (100) faces, 6 layers of cations thick, at its crystal's own lattice, with n × (HCl taken up) on each face of the cell. What changes is the number n."], "method": "Plane-wave PAW DFT in VASP 6.6.1, with static nuclei and a 600 eV cutoff, on a neutral periodic film of Zr12O24H2Cl2 with 14 Å of vacuum and a dipole correction. It was cut from the crystal's r²SCAN+rVV10 structure (indexed on a cell of 5.273, 5.062 and 5.085 Å at 90.0°, 90.0° and 90.0°), with a face of 5.062 × 5.085 Å at 90.0°. Energies are on a 2×2 k-mesh that is shifted off Γ. Levels are on a 2×2 one with Γ, which can miss a band's edge, and so are HSE06's energies, as differences from r²SCAN+rVV10's. One-shot HSE06 is HSE06's energy and levels on r²SCAN+rVV10's orbitals, without self-consistency. There is no vibrational energy, substrate or electrode. The learned potential PET-MAD, with an electrostatic term of ours, relaxed 423 arrangements of a face on 1 cut of the crystal, with the inside held, and then 40 whole films. With its steps, r²SCAN+rVV10 relaxed 3 structures, and this is the lowest that keeps the phase. The others ended +0.05 and +0.09 eV from it. No larger cell was searched, and no other phase unless the film fell into it. Every atom was free, with no symmetry. The other functionals' values are single points on that structure and on its crystal's. By our own marks, a film keeps its phase if at most a twentieth of its middle layers' bonds break, as few are new, and as vectors they lie within 0.35 Å of the crystal's on average. A bond that moves by over 1.2 Å counts as broken.", "known_errors": ["We have no measured energy for this sort of ending.", "The crystals' ionisation energies in HSE06, one-shot or self-consistent, against 9 from photoemission on oxides and GaN: 7% off on average (our mark is 10%), and 3 are too large in size; the changes between them are 71% off (mark 50%), and 24 of 27 go the right way. This missed our marks.", "A search with twice the effort, from another seed, found a lower form, by over 0.02 J/m², in 3 of 34 films with an ending or moved ions that keep their phase. The largest gain was 0.09 J/m², or 8% of their mean surface energy.", "The records give the forms so found, but a film with no such start may have missed as much.", "With hydrogen on the faces, the levels depend on which of several nearly tied arrangements is lowest. In 33 of our first 94 watered films with several forms, those within 0.1 eV of each other differed by over 0.5 eV in the vacuum's step, and by up to 1.9 eV, or 30% of an ionisation energy.", "In PBEsol, Quantum ESPRESSO's energies for each area differ from VASP's by 1.1% on average, in 82 of our bare films.", "On average over the 319 of our bare ZrO2 films that had both, one-shot HSE06 differs from self-consistent HSE06 by 0.2% in the energy for each area, +0.05 eV (+0.6%) in the ionisation energy and +0.12 eV (+2.4%) in the gap."], "doubts": ["Some of these results are doubtful; see the notes after them."], "thickness_at_the_crystal's_density_nm": 1.58, "r²SCAN+rVV10_phase": "Of the 42 bonds that its middle has as cut, it has broken 0, and it has made 0 new. As vectors they lie 0.05 Å from the crystal's. The coordination there is 6.6. So it keeps its phase.", "energies": {"about": "The film's energy over that of its crystal and the gases, for the area of its two faces, so it's their mean. The cell takes up 2 HCl, as free molecules at 0 K.", "surface_energy_J_per_m2": {"r²SCAN+rVV10": 0.691, "r²SCAN": 0.573, "PBEsol": 0.473, "LDA": 0.443, "one-shot HSE06": 0.532, "HSE06": 0.529, "spread_as_percent_of_the_main_value": 36}, "the_compound's_usual_phase": "monoclinic (P2₁/c)", "the_film's_energy_over_that_phase's_crystal_and_the_gases_meV_per_cation": {"r²SCAN+rVV10": 219.6, "r²SCAN": 203.4, "PBEsol": 178.8, "LDA": 158.7, "one-shot HSE06": 204.9, "HSE06": 204.4}, "its_own_crystal's_part_of_that_meV_per_cation": {"r²SCAN+rVV10": 34.8, "r²SCAN": 50.0, "PBEsol": 52.3, "LDA": 40.1, "one-shot HSE06": 62.4, "HSE06": 62.7}, "coverage": "3.89 × (HCl taken up) per nm²", "energy_of_the_change_from_the_bare_film_eV": {"for": "each (HCl taken up)", "r²SCAN+rVV10": -1.728, "r²SCAN": -1.497, "PBEsol": -1.581, "LDA": -2.079, "one-shot HSE06": -1.35, "HSE06": -1.356, "methods_agree_on_the_sign": "yes"}}, "r²SCAN+rVV10_stress": {"about": "The film's stress beyond its crystal's, as the mean of its two faces. It's positive where a face would shrink, and x is along the cell's first axis.", "surface_stress_N_per_m": {"xx": -1.94, "yy": -2.15, "xy": -2.26}}, "r²SCAN+rVV10_polarisation": {"cations'_mean_shift_against_the_anions_along_x_y_and_the_normal_A": {"in_the_crystal": [0.0, -0.289, 0.0], "in_the_film's_middle": [0.002, -0.271, 0.0]}, "about_that_shift": "The film's is the crystal's, plus the mean change in each middle cation's offset from the centre of the 8 anions that are its nearest in the unstrained crystal.", "that_shift_in_the_middle_along_the_crystal's_as_percent_of_it": 94}, "levels_eV": {"the_top's_vacuum_over_the_bottom's": {"r²SCAN+rVV10": 0.0, "r²SCAN": 0.0, "PBEsol": 0.0, "LDA": 0.0, "HSE06": 0.0}, "about_the_edges": "Against the vacuum beside each face. The film's own edges are its last filled and first empty levels, wherever in the film they lie. The crystal's edges are those of the bulk, placed by the mean potential at the middle layers' cations, so they leave out surface states and confinement.", "the_film's_own_edges": {"r²SCAN+rVV10": {"top": {"ionisation_energy": 7.82, "electron_affinity": 3.94}, "bottom": {"ionisation_energy": 7.82, "electron_affinity": 3.94}, "gap": 3.88}, "one-shot HSE06": {"top": {"ionisation_energy": 8.5, "electron_affinity": 3.48}, "bottom": {"ionisation_energy": 8.5, "electron_affinity": 3.48}, "gap": 5.02}, "HSE06": {"top": {"ionisation_energy": 8.46, "electron_affinity": 3.57}, "bottom": {"ionisation_energy": 8.46, "electron_affinity": 3.57}, "gap": 4.89}}, "the_crystal's_edges": {"r²SCAN+rVV10": {"top": {"ionisation_energy": 8.44, "electron_affinity": 4.06}, "bottom": {"ionisation_energy": 8.44, "electron_affinity": 4.06}, "gap": 4.38}, "one-shot HSE06": {"top": {"ionisation_energy": 9.18, "electron_affinity": 3.58}, "bottom": {"ionisation_energy": 9.18, "electron_affinity": 3.58}, "gap": 5.61}, "HSE06": {"top": {"ionisation_energy": 9.19, "electron_affinity": 3.69}, "bottom": {"ionisation_energy": 9.19, "electron_affinity": 3.69}, "gap": 5.51}}, "change_in_the_crystal's_ionisation_energy_from_the_bare_film_as_the_faces'_mean": {"r²SCAN+rVV10": 0.66, "one-shot HSE06": 0.65, "HSE06": 0.65, "methods_agree_on_the_sign": "yes"}}, "r²SCAN+rVV10_structure": {"about": "Coordinations are Hoppe's effective ones, with their weighted bond lengths. An anion's charge is Bader's, with its hydrogens'. A face's anions are those down to 1.2 Å under its outer layer of cations.", "space_group_within_0.05_A": "Pc", "its_cut_leaves_two_like_faces": true, "the_crystal": {"coordination": 6.8, "bond_A": 2.148, "bader_charge_e": 2.68, "anions": ["4 O on 3 cations at 2.12 Å, -1.33 e", "4 O on 4 cations at 2.19 Å, -1.35 e"]}, "layers_of_cations_from_the_top": {"coordination": [6.0, 6.5, 6.6, 6.6, 6.5, 6.0], "bond_A": [2.159, 2.137, 2.143, 2.143, 2.137, 2.159], "bader_charge_e": [2.62, 2.67, 2.68, 2.68, 2.67, 2.62]}, "spacings_between_them_A": [2.654, 2.65, 2.646, 2.65, 2.654], "their_changes_from_the_crystal's_percent": [0.7, 0.5, 0.4, 0.5, 0.7], "each_face's_anions_and_any_foreign_ones_inside": {"top": ["1 Cl on 2 cations at 2.61 Å, -0.65 e", "1 O on 2 cations at 1.98 Å, -1.22 e", "1 O on 3 cations at 2.13 Å, -1.33 e", "1 O on 4 cations at 2.19 Å, -1.34 e", "1 OH on 2 cations at 2.14 Å, -0.69 e"], "bottom": ["1 Cl on 2 cations at 2.61 Å, -0.65 e", "1 O on 2 cations at 1.98 Å, -1.22 e", "1 O on 3 cations at 2.13 Å, -1.33 e", "1 O on 4 cations at 2.19 Å, -1.34 e", "1 OH on 2 cations at 2.14 Å, -0.69 e"]}, "cell_A": [[5.062, 0.0, 0.0], [0.0, 5.085, 0.0], [0.0, 0.0, 31.0]], "fractional_positions": {"Cl": "0.5791 0.4385 0.7747; 0.5790 0.9385 0.2253", "H": "0.1959 0.7229 0.7488; 0.1958 0.2230 0.2512", "O": "0.4282 0.9428 0.7443; 0.0609 0.5958 0.7384; 0.9212 0.1035 0.6962; 0.4664 0.5035 0.6754; 0.4699 0.0062 0.6635; 0.9378 0.6018 0.6524; 0.0659 0.1024 0.6061; 0.5361 0.4965 0.5897; 0.5339 0.9972 0.5803; 0.0654 0.6014 0.5661; 0.9345 0.1017 0.5198; 0.4646 0.4968 0.5044; 0.4646 0.9968 0.4956; 0.9345 0.6017 0.4802; 0.0653 0.1014 0.4339; 0.5338 0.4972 0.4197; 0.5360 0.9965 0.4103; 0.0658 0.6024 0.3939; 0.9377 0.1018 0.3476; 0.4698 0.5062 0.3365; 0.4663 0.0035 0.3246; 0.9210 0.6036 0.3038; 0.0607 0.0959 0.2616; 0.4280 0.4429 0.2557", "Zr": "0.2690 0.2490 0.7163; 0.7149 0.7576 0.7113; 0.7386 0.2549 0.6333; 0.2656 0.7465 0.6230; 0.2668 0.2457 0.5478; 0.7339 0.7465 0.5376; 0.7338 0.2465 0.4624; 0.2668 0.7457 0.4522; 0.2654 0.2465 0.3770; 0.7385 0.7549 0.3667; 0.7147 0.2576 0.2887; 0.2688 0.7490 0.2837"}}, "notes_on_the_results": {"doubts": ["The bare film that its change counts from is only metastable, 0.03 J/m² over one that has left the phase, in r²SCAN+rVV10."]}, "run_times": ["a crystal's r²SCAN+rVV10 relaxation in VASP, with steps from PET-MAD, 2 runs (12 atoms): 274 to 1,361 s each on 16 vCPUs (AMD EPYC).", "a search of the faces with the learned potential PET-MAD, 5 runs (36 to 40 atoms): 157 to 219 s each on 16 vCPUs (AMD EPYC, Intel Xeon).", "a film's r²SCAN+rVV10 relaxation in VASP, with steps from PET-MAD, 5 runs (36 to 40 atoms): 460 to 1,897 s each on 16 vCPUs (AMD EPYC, Intel Xeon).", "relaxations with the learned potential PET-MAD, 3 runs (36 to 40 atoms): 24 to 49 s each on 8 vCPUs (AMD EPYC, Intel Xeon).", "a film's single points in VASP, in r²SCAN+rVV10, r²SCAN, PBEsol and the LDA, with Bader's charges by critic2, 2 runs (36 to 40 atoms): 513 to 808 s each on 16 vCPUs (AMD EPYC, Intel Xeon).", "a film's one-shot HSE06 single point in VASP, after one in r²SCAN+rVV10, 2 runs (36 to 40 atoms): 331 to 664 s each on 16 vCPUs (AMD EPYC).", "a film's HSE06 single point in VASP, after one in r²SCAN+rVV10, 2 runs (36 to 40 atoms): 2,186 to 2,479 s each on 32 vCPUs (Intel Xeon).", "a crystal's single points in VASP, in r²SCAN+rVV10, r²SCAN, PBEsol and the LDA, with Bader's charges by critic2 (12 atoms): 202 s on 8 vCPUs (AMD EPYC).", "a crystal's one-shot HSE06 single point in VASP, after one in r²SCAN+rVV10, 3 runs (12 atoms): 118 to 197 s each on 8 vCPUs (AMD EPYC).", "a crystal's HSE06 single point in VASP, after one in r²SCAN+rVV10 (12 atoms): 620 s on 16 vCPUs (AMD EPYC).", "a crystal's single points in VASP, in r²SCAN+rVV10, r²SCAN, PBEsol and the LDA, with Bader's charges by critic2, 2 runs (12 atoms): 179 to 240 s each on 16 vCPUs (AMD EPYC).", "a crystal's HSE06 single point in VASP, after one in r²SCAN+rVV10, 2 runs (12 atoms): 1,148 to 1,197 s each on 32 vCPUs (AMD EPYC).", "a molecule's r²SCAN+rVV10 relaxation in VASP, and its single points in the other functionals (2 atoms): 239 s on 16 vCPUs (AMD EPYC)."]}